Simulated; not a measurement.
{"subject": "A step of wet etching: the Si–Si bond of SiH₂F–SiH₃, attacked in water by H₂O₂ with HF, as an oxidant, with 3 further water molecules", "context": "The cluster is a free molecule that stands for one site of silicon, with no lattice to hold it. The etchant is met in mixtures of HF and H₂O₂. Clusters and etchants are crossed systematically, so this needn't be a workable etch, and one step's rate isn't a film's etch rate.", "cluster_smiles": "F[SiH2:1][SiH3:2]", "etchant_smiles": "[OH:3][OH:4].F", "numbered_atoms": "1 is the centre, 2 leaves it, and 3 or an atom like it attacks, and parts from 4. Protons on N, O, S and halogens are free to move, so the names are of the starting forms.", "total_charge": 0, "method": {"search": "A learned potential (OrbMol-v2), with a correction for the solvent that we fitted to DFT, searched at random for the complexes, intermediates and saddles, with protons passing directly or by way of the other molecules. It kept only paths on which the named etchant breaks the named bond, though a water may bind the centre too, and which leave the cluster's other bonds whole. So an attack by another of the molecules, on another bond or on a capping group may be faster. Most of that search ran on a quicker network that we taught to copy the potential, which then refined the lowest. All structures are closed shells, so no path by way of radicals, or of the solid's own electrons and holes, was searched.", "structures_and_vibrations": "B3LYP-D4 in PySCF, in a C-PCM continuum of water with SMD's radii (but at least 2 Å for metals), then converged the lowest candidates, followed each saddle downhill to both its ends by relaxations in short steps, and gave the vibrations, by differences of its forces. Its basis is def2-SVP on H to F, and def2-TZVP on heavier atoms without the main groups' f functions, with diffuse functions on N, chalcogens and halogens. Every structure, vibration and energy here is from DFT or beyond. ", "energies": "Final energies are single points by PySCF, in the def2-TZVPD basis with density fitting, in SMD's continuum of water at 25 °C, with SMD18's radii for Br and I and at least 2 Å for each metal. Elements past Kr have def2's scalar-relativistic core potentials, and there is no other relativity, no spin–orbit coupling and no counterpoise correction. The second continuum is C-PCM, with 1.2 times the van der Waals radii (1.32 Å for H, and at least 2.4 Å for metals) and no surface tensions. The values in a vacuum are on the same structures. There most ions with two or more negative charges don't bind their last electrons, which only the basis holds in. CCSD(T) is a composite estimate of its basis limit in a vacuum, with ωB97M-V's solvation energy added: Hartree–Fock in quadruple zeta, MP2's correlation extrapolated from triple and quadruple zeta (both by PySCF), and Psi4's DLPNO-CCSD(T) less its local MP2 in triple zeta, with its normal cut-offs, but for a tight one on pairs and looser ones on triples. The bases are jun-cc-pV(n+d)Z for H, B to F and Al to Cl, cc-pwCVnZ for the d block, and aug-cc-pwCVnZ less its highest diffuse shell for the heavier p block, with core potentials from Cu on. The d block's outer cores and the heavier p block's d shells are correlated, and other cores are frozen. On 14 small reactions of ours, the local approximation was 0.014 eV (0.6% of their mean size) from canonical CCSD(T) on average, and at most 0.04 eV (3%), and bound every complex a little too weakly.", "charges_and_bond_orders": "Charges, Wiberg's bond orders (both in intrinsic atomic orbitals) and frontier levels are ωB97M-V's in SMD. Atoms are numbered by their lines in that point's own structure, and angles are in degrees.", "free_energies": "A free energy adds to each method's energy the zero-point and thermal terms of a rigid rotor and harmonic oscillator, with Grimme's free-rotor entropy for soft modes, at 1 mol/L. Each state is the lowest arrangement that was found for it, with no symmetry number or entropy of conformers, so values are for one bond. Changes of conformer and of hydrogen bonds, the moves of protons away from an intermediate's centre or within the reactants' and products' complexes, and a metal's uptake of water are all taken to be fast.", "barriers_and_rates": "The barrier is the largest rise in free energy along the path, from the separate reactants, their complex, or any intermediate that is reached before that rise's top. B3LYP-D4, with estimated thermal terms, judges which minima off the path are so reached. But where such a minimum seemed deep enough to raise the barrier, and its way in lay within about 30 kJ/mol of that top, ωB97M-V at 25 °C settles it for all methods. Every method's barrier is along the path that is lowest by ωB97M-V, which needn't be its own lowest. Rates are Eyring's, with no tunnelling or recrossing. The continuum is that of pure water at 25 °C at every temperature, which is a rough stand-in for a hot or concentrated bath, and its own entropy is counted in the energy. Bringing molecules together costs a gas's entropy here, so a barrier from the separate reactants probably grows too fast with temperature, by roughly 15 kJ/mol in 100 K, and these rates give no reliable activation energy."}, "known_errors": "These calculations missed their check against measurements, in every method. On 31 measured rates of molecules in water, ωB97M-V's barriers are 13 kJ/mol (17%) off on average, which is over a hundredfold in rate. It orders 49 of 53 clearly different pairs of molecules' rates rightly, but its differences are about as far off as the measured ones are large. Against 19 etch rates of Si, Ge and their compounds, each taken as one site's barrier, it's 27 kJ/mol (30%) off, and orders only 16 of 21 clear pairs rightly, so it doesn't predict selectivities. Its 22 activation energies are 30 kJ/mol (51%) too low on average. No molecule tested an oxidation, fluoride's attack on Si, or any bond of Si or Ge but Si–O, and nothing tested HfO₂, ZrO₂, a low-k film or any III–V compound but AlN. For Si–Si and Si–H bonds, ωB97M-V's barriers are 4 kJ/mol (5%) off on average against five etch rates of silicon, in baths with no oxidant. In our oxidations by peroxides, ωB97M-V is on average 14 kJ/mol (about 12% of the barrier) above CCSD(T) at 100 highest saddles whose O–O is over 1.7 Å, by up to 49, but on average level with it at 292 shorter ones. So a barrier with a long O–O is probably too high, and its choice between two mechanisms with unlike O–O lengths is unreliable. The products' complex is the lowest oxidised form that was found, which may lie further steps beyond the last saddle. In our own tests, three new searches in place of the one, with an earlier and less thorough way of following them up, moved 102 barriers by 4 kJ/mol (6%) on average, 13 of them by over 10, and by at most 26. Converging and vibrating the structures again in a triple-zeta basis on every atom moved 21 smaller cases' barriers by 1.2 kJ/mol (1.4%) on average, and by at most 4. The forces leave out the grid's response. Adding it, on a finer grid, moved 34 structures' free energies by 0.3 kJ/mol on average (0.4% of a typical barrier), and by at most 3.", "separate_reactants": {"about": "The zero of every level is the cluster alone at 1 mol/L, and the etchant together with its waters at 1 mol/L, each in the continuum. That leaves out the coming together of HF and H₂O₂ from a dilute bath, whose free energy is +10 kJ/mol by ωB97M-V at 1 mol/L, from three waters round each.", "cluster": {"centre": "Si2", "centre's_charge": 0.93, "centre's_neighbours": [{"atoms": "Si2–Si3", "group": "SiH₃, which leaves", "length_ang": 2.348, "bond_order": 0.98, "charge": 0.37}, {"atoms": "Si2–F1", "group": "F", "length_ang": 1.64, "bond_order": 0.6, "charge": -0.6, "hydrogen_bonds_accepted": 0, "angle_from_the_leaving_atom": 109}, {"atoms": "Si2–H4", "group": "H", "length_ang": 1.483, "bond_order": 0.92, "charge": -0.16, "angle_from_the_leaving_atom": 113}, {"atoms": "Si2–H5", "group": "H", "length_ang": 1.483, "bond_order": 0.92, "charge": -0.16, "angle_from_the_leaving_atom": 113}], "highest_filled_eV": -10.294, "lowest_empty_eV": 0.876}, "etchant_with_its_waters": {"molecules": "H₂O₂ + HF + 3 H₂O", "highest_filled_eV": -10.851}}, "mechanism": "oxidation in one step", "lowest_path_found": [{"point": "the reactants' complex", "molecules": "Si₂H₅F + H₂O₂ + HF + 3 H₂O", "free_energy_at_25_C_kJ_per_mol": {"ωB97M-V": 21.5, "PBE0-D3(BJ)": 23.2, "r²SCAN-D4": 22.7, "LC-ωPBE-D3(BJ)": 20.8, "CCSD(T)": 27.6, "ωB97M-V in C-PCM": 23.8}, "energy_without_thermal_terms_by_ωB97M-V_kJ_per_mol": -24.9, "centre": "Si2", "centre's_charge": 0.89, "centre's_neighbours": [{"atoms": "Si2–Si3", "group": "SiH₃, which leaves", "length_ang": 2.351, "bond_order": 0.98, "charge": 0.36}, {"atoms": "Si2–F1", "group": "F", "length_ang": 1.661, "bond_order": 0.56, "charge": -0.62, "hydrogen_bonds_accepted": 0, "angle_from_the_leaving_atom": 104}, {"atoms": "Si2–H10", "group": "H", "length_ang": 1.475, "bond_order": 0.92, "charge": -0.17, "angle_from_the_leaving_atom": 117}, {"atoms": "Si2–H11", "group": "H", "length_ang": 1.48, "bond_order": 0.92, "charge": -0.16, "angle_from_the_leaving_atom": 115}]}, {"point": "saddle 1", "what": "Between the two ends of its descents, Si2–O4 forms, Si2–O5 forms, Si3–O4 forms, Si2–Si3 breaks, O4–O5 breaks, H17 moves from O8 to O5, H18 moves from O4 to O9, H20 moves from F6 to O8 and H23 moves from O9 to F6.", "unstable_mode_per_cm": "440i", "that_mode_mostly_changes": ["O4–O5", "Si3–O4"], "free_energy_at_25_C_kJ_per_mol": {"ωB97M-V": 76.5, "PBE0-D3(BJ)": 67.4, "r²SCAN-D4": 39.4, "LC-ωPBE-D3(BJ)": 92.4, "CCSD(T)": 82.1, "ωB97M-V in C-PCM": 84.6}, "energy_without_thermal_terms_by_ωB97M-V_kJ_per_mol": 26.5, "centre": "Si2", "centre's_charge": 1.02, "centre's_neighbours": [{"atoms": "Si2–Si3", "group": "SiH₃, which leaves", "length_ang": 2.427, "bond_order": 0.77, "charge": 0.34}, {"atoms": "Si2–F1", "group": "F", "length_ang": 1.725, "bond_order": 0.45, "charge": -0.66, "hydrogen_bonds_accepted": 0, "angle_from_the_leaving_atom": 87}, {"atoms": "Si2–O4", "group": "O(O)", "length_ang": 1.804, "bond_order": 0.51, "charge": -0.53, "hydrogen_bonds_accepted": 1, "angle_from_the_leaving_atom": 75}, {"atoms": "Si2–O5", "group": "OH₂(O)", "length_ang": 2.879, "bond_order": 0.04, "charge": -0.38, "hydrogen_bonds_accepted": 0, "angle_from_the_leaving_atom": 105}, {"atoms": "Si2–H10", "group": "H", "length_ang": 1.487, "bond_order": 0.89, "charge": -0.21, "angle_from_the_leaving_atom": 123}, {"atoms": "Si2–H11", "group": "H", "length_ang": 1.486, "bond_order": 0.89, "charge": -0.2, "angle_from_the_leaving_atom": 121}], "other_changing_bonds": [{"atoms": "Si3–O4", "length_ang": 2.61, "bond_order": 0.14}, {"atoms": "O4–O5", "length_ang": 1.61, "bond_order": 0.78}, {"atoms": "O5–H17", "length_ang": 1.05, "bond_order": 0.6}, {"atoms": "F6–H23", "length_ang": 1.037, "bond_order": 0.52}, {"atoms": "O8–H17", "length_ang": 1.473, "bond_order": 0.22}, {"atoms": "O9–H23", "length_ang": 1.364, "bond_order": 0.29}]}, {"point": "the products' complex", "molecules": "Si₂H₅OF₂⁻ + H₃O⁺ + 3 H₂O", "free_energy_at_25_C_kJ_per_mol": {"ωB97M-V": -522.5, "PBE0-D3(BJ)": -496.5, "r²SCAN-D4": -515.7, "LC-ωPBE-D3(BJ)": -511.8, "CCSD(T)": -521.2, "ωB97M-V in C-PCM": -515.6}, "energy_without_thermal_terms_by_ωB97M-V_kJ_per_mol": -589.1, "centre": "Si2", "centre's_charge": 1.41, "centre's_neighbours": [{"atoms": "Si2–Si3", "group": "SiH₃(O), which leaves", "length_ang": 3.05, "bond_order": 0, "charge": 1.01}, {"atoms": "Si2–F1", "group": "F", "length_ang": 1.758, "bond_order": 0.44, "charge": -0.64, "hydrogen_bonds_accepted": 1}, {"atoms": "Si2–O5", "group": "O(Si)", "length_ang": 1.701, "bond_order": 0.64, "charge": -0.99, "hydrogen_bonds_accepted": 1}, {"atoms": "Si2–F6", "group": "F", "length_ang": 1.78, "bond_order": 0.42, "charge": -0.64, "hydrogen_bonds_accepted": 1}, {"atoms": "Si2–H10", "group": "H", "length_ang": 1.478, "bond_order": 0.87, "charge": -0.21}, {"atoms": "Si2–H11", "group": "H", "length_ang": 1.479, "bond_order": 0.87, "charge": -0.22}]}], "barrier": {"at_25_C_kJ_per_mol": {"ωB97M-V": 76.5, "PBE0-D3(BJ)": 67.4, "r²SCAN-D4": 39.4, "LC-ωPBE-D3(BJ)": 92.4, "CCSD(T)": 82.1, "ωB97M-V in C-PCM": 84.6}, "range_over_the_methods_kJ_per_mol": 53.0, "that_range_as_percent_of_ωB97M-V's_barrier": 69, "by_ωB97M-V_it_runs": "from the separate reactants to saddle 1", "its_parts_by_ωB97M-V_kJ_per_mol": {"energy_in_a_vacuum": 60.7, "the_continuum": -34.2, "zero_point_energy": 1.3, "thermal_enthalpy": 0.3, "minus_T_times_entropy": 48.4}, "the_same_rise_by_the_structures'_B3LYP-D4_kJ_per_mol": 67.7}, "rates": [{"celsius": 25, "barrier_by_ωB97M-V_kJ_per_mol": 76.5, "log10_of_the_rate_per_second_with_1_mol_per_L_of_etchant_with_its_parts_together": {"ωB97M-V": -0.6, "PBE0-D3(BJ)": 1.0, "r²SCAN-D4": 5.9, "LC-ωPBE-D3(BJ)": -3.4, "CCSD(T)": -1.6, "ωB97M-V in C-PCM": -2.0}}, {"celsius": 80, "barrier_by_ωB97M-V_kJ_per_mol": 85.9, "log10_of_the_rate_per_second_with_1_mol_per_L_of_etchant_with_its_parts_together": {"ωB97M-V": 0.2, "PBE0-D3(BJ)": 1.5, "r²SCAN-D4": 5.6, "LC-ωPBE-D3(BJ)": -2.2, "CCSD(T)": -0.7, "ωB97M-V in C-PCM": -1.0}}], "other_minima": [{"point": "intermediate 1", "what": "an adduct", "molecules": "Si₂H₇O₂F + HF + 3 H₂O", "free_energy_at_25_C_kJ_per_mol": {"ωB97M-V": 19.1, "PBE0-D3(BJ)": 21.1, "r²SCAN-D4": 20.3, "LC-ωPBE-D3(BJ)": 18.9, "CCSD(T)": 24.6, "ωB97M-V in C-PCM": 18.5}, "energy_without_thermal_terms_by_ωB97M-V_kJ_per_mol": -23.0, "centre": "Si2", "centre's_charge": 0.9, "centre's_neighbours": [{"atoms": "Si2–Si3", "group": "SiH₃, which leaves", "length_ang": 2.351, "bond_order": 0.97, "charge": 0.36}, {"atoms": "Si2–F1", "group": "F", "length_ang": 1.671, "bond_order": 0.54, "charge": -0.63, "hydrogen_bonds_accepted": 0, "angle_from_the_leaving_atom": 102}, {"atoms": "Si2–O5", "group": "OH(O)", "length_ang": 2.434, "bond_order": 0.15, "charge": -0.4, "hydrogen_bonds_accepted": 0, "angle_from_the_leaving_atom": 81}, {"atoms": "Si2–H10", "group": "H", "length_ang": 1.48, "bond_order": 0.91, "charge": -0.17, "angle_from_the_leaving_atom": 117}, {"atoms": "Si2–H11", "group": "H", "length_ang": 1.477, "bond_order": 0.92, "charge": -0.17, "angle_from_the_leaving_atom": 117}]}], "net_reaction": {"about": "That bond's reaction with the neutral reagent, between separate molecules in the continuum with no explicit water, each at 1 mol/L but for water, which is pure. The path's own products may differ from these, as by taking up water. Against eight measured equilibria, ωB97M-V's net reactions are 28 kJ/mol (109%) too favourable for the four in which HF replaces a borate's OH, and 6 (47%) off on average for the rest.", "smiles": "F[SiH2][SiH3] + OO >> F[SiH2]O[SiH3] + O", "free_energy_at_25_C_kJ_per_mol": {"ωB97M-V": -535.8, "PBE0-D3(BJ)": -509.3, "r²SCAN-D4": -524.1, "LC-ωPBE-D3(BJ)": -523.8, "CCSD(T)": -546.3, "ωB97M-V in C-PCM": -538.2}, "energy_without_thermal_terms_by_ωB97M-V_kJ_per_mol": -553.5}, "other_saddles_or_held_points": {"about": "These are the structures' own B3LYP-D4 energies, with no thermal terms, above the reactants' complex. None is on the paths above.", "list": [{"between": ["the reactants' complex", "intermediate 1"], "is_a_saddle": true, "energy_kJ_per_mol": 8.9, "changing_bonds_ang": ["Si–O 2.50", "O–H 0.97"]}, {"between": ["the reactants' complex", "an adduct"], "is_a_saddle": true, "energy_kJ_per_mol": 9.8, "changing_bonds_ang": ["Si–F 2.28", "F–H 1.14", "O–H 1.20"]}]}, "starts_in_the_search": 8720, "series": ["Si–SiH₃, with H or F on the centre, in which what changes is the number of F groups on the centre", "SiH₂F–SiH₃ with each etchant"], "structures_ang": {"the separate cluster": ["F 0.768 0.328 -2.106", "Si 0.997 -0.154 -0.556", "Si -1.007 0.138 0.632", "H 2.106 0.674 -0.023", "H 1.417 -1.574 -0.622", "H -2.090 -0.667 0.011", "H -0.794 -0.316 2.031", "H -1.397 1.571 0.634"], "the reactants' complex": ["F -2.214 -0.851 -2.336", "Si -0.695 -0.449 -1.797", "Si 0.300 -2.516 -1.280", "O 2.231 -0.063 0.184", "O 1.676 0.328 -1.085", "F 1.494 2.981 -0.786", "O 0.232 0.439 1.939", "O -1.935 -1.195 1.875", "O -0.094 2.927 1.005", "H -0.985 0.448 -0.662", "H -0.110 0.266 -2.954", "H 1.663 -2.618 -1.857", "H -0.535 -3.609 -1.851", "H 0.379 -2.719 0.189", "H 1.478 0.073 0.823", "H 0.790 2.981 -0.020", "H 1.688 1.317 -1.045", "H 0.532 0.420 2.861", "H -0.557 -0.163 1.898", "H -1.695 -2.103 1.632", "H -2.593 -0.933 1.211", "H -0.050 2.004 1.385", "H -1.000 3.035 0.672"], "saddle 1": ["F -3.298 0.129 2.352", "Si -2.067 -0.263 1.209", "Si -2.002 2.097 0.643", "O -0.808 -0.111 -0.074", "O -0.147 -1.503 -0.542", "F 2.513 1.119 -1.968", "O 1.868 -1.671 1.110", "O 0.849 -0.875 -2.773", "O 1.693 0.996 0.284", "H -1.165 -0.887 2.213", "H -2.910 -1.221 0.448", "H -3.341 2.413 0.072", "H -1.862 2.841 1.925", "H -0.979 2.627 -0.293", "H 2.553 -2.320 0.877", "H 0.639 -1.613 0.098", "H 0.254 -1.242 -1.477", "H 0.736 0.778 0.176", "H 1.604 -1.888 2.020", "H 1.462 -0.121 -2.613", "H 0.174 -0.539 -3.384", "H 2.047 0.172 0.683", "H 2.185 1.083 -0.985"], "the products' complex": ["F 1.121 -1.343 1.979", "Si 0.559 -1.725 0.358", "Si 1.978 -0.029 -1.743", "O -2.099 1.623 -0.222", "O 1.280 -0.313 -0.259", "F -0.043 -2.141 -1.265", "O 0.149 1.793 0.903", "O -2.017 -0.408 -2.003", "O 0.172 0.820 3.268", "H 1.375 -2.957 0.356", "H -0.839 -1.597 0.822", "H 2.781 -1.201 -2.161", "H 0.957 0.276 -2.771", "H 2.857 1.151 -1.570", "H -0.806 1.741 0.472", "H -0.701 0.652 3.657", "H -2.812 1.412 0.402", "H -2.070 0.860 -0.864", "H 0.673 1.057 0.462", "H -1.773 -0.055 -2.872", "H -1.318 -1.066 -1.793", "H 0.495 -0.058 2.956", "H 0.082 1.506 1.889"], "intermediate 1": ["F 0.507 -2.818 2.719", "Si 0.604 -1.529 1.659", "Si 0.403 0.317 3.100", "O -0.410 0.978 -0.055", "O 0.822 0.246 0.007", "F -1.448 -1.716 -2.958", "O 0.316 3.350 -0.991", "O 1.082 -0.829 -2.381", "O -2.429 -0.426 -1.176", "H 1.929 -1.760 1.041", "H -0.539 -1.813 0.768", "H 1.239 1.464 2.667", "H 0.836 -0.086 4.466", "H -1.012 0.765 3.192", "H 0.994 3.764 -0.433", "H 0.727 3.285 -1.868", "H -1.693 0.096 -0.760", "H 0.905 -0.172 -0.909", "H -1.889 -1.189 -2.196", "H 1.716 -1.562 -2.351", "H 0.232 -1.233 -2.657", "H -2.766 -1.004 -0.472", "H -0.128 1.873 -0.411"]}, "run_times": ["search by a learned potential (OrbMol-v2) plus a model of solvation, 2 runs (15 to 23 atoms): 381 to 1,254 s each on 16 vCPUs (AMD EPYC, Intel Xeon).", "convergence of saddles, with the descents to their ends, by B3LYP-D4 in C-PCM water, in PySCF, 4 runs (23 atoms): 287 to 3,344 s each on 8 vCPUs (AMD EPYC).", "relaxation of the lowest candidates by B3LYP-D4 in C-PCM water, in PySCF, 6 runs (23 atoms): 86 to 321 s each on 8 vCPUs (AMD EPYC, Intel Xeon).", "vibrations by B3LYP-D4 in C-PCM water, in PySCF, 4 runs (23 atoms): 362 to 830 s each on 16 vCPUs (AMD EPYC, Intel Xeon).", "def2-TZVPD single points in PySCF, in four functionals in SMD water, and in ωB97M-V also in C-PCM and a vacuum, 11 runs (3 to 23 atoms): 18 to 794 s each on 4 vCPUs (AMD EPYC, Intel Xeon).", "search by a learned potential (OrbMol-v2) plus a model of solvation, 4 runs (3 to 9 atoms): 10 to 202 s each on 4 vCPUs (AMD EPYC).", "relaxation of the lowest candidates by B3LYP-D4 in C-PCM water, in PySCF, 5 runs (3 to 15 atoms): 17 to 205 s each on 4 vCPUs (AMD EPYC).", "vibrations by B3LYP-D4 in C-PCM water, in PySCF, 5 runs (3 to 15 atoms): 7 to 336 s each on 4 vCPUs (AMD EPYC)."]}